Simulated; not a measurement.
{"formula": "SiSe2", "space_group": "P2_1/c", "property": "point defect", "of": {"defect": "Se on Si's site", "site": ["Si", "4e", 0.1231, 0.0644, 0.1221]}, "method": {"name": "r²SCAN+rVV10 supercell at one k-point, searched from several starting structures in PBEsol, corrected for its size, and set against HSE06's band edges", "program": "VASP 6.6.1, with our DFT code for the band edges and the permittivity, and pydefect 0.10.1 for the correction", "known_error": "This sort of defect wasn't checked systematically, but donors' levels deeper than 0.1 eV were 0.4 eV from measured ones on average, and anion vacancies' 0.6 eV; formation energies were 0.5 eV off for Schottky and Frenkel pairs, nearly all in halides, and a like calculation of neutral oxygen vacancies was 0.8 eV off."}, "notes": ["Charges from +2 to −2 were calculated, in a supercell of 72 atoms whose images lie 9.6 Å apart. There, at one mean-value k-point, away from Γ, VASP relaxed 18 defect structures with PBEsol, and then, with r²SCAN+rVV10, the best at each charge that the defect held. A relaxation stops, often at its first step in the second functional, once it is predicted to gain under 4 meV more in the first or 8 meV in the second, and that gain is counted. One that runs out of steps may have up to 50 meV left. The size correction (after Kumagai and Oba) uses a static permittivity of 5.0 to 7.2 by axis. Of two sites it is on the one that is lowest at a charge of +2, by 0.29 eV in PBEsol. Its other charges were started only there, and on another site its levels may differ.", "The remaining notes are on the crystal's structure and ground state.", "The gap in r²SCAN+rVV10 is typically 20 to 30% too narrow, by our tests."], "caution": "Some of these results are doubtful; see the notes after them.", "structure": {"cell": {"a": 6.302, "b": 16.984, "c": 6.173, "beta": 100.23}, "sites": [["Si", "4e", 0.1231, 0.0644, 0.1221], ["Si", "4e", 0.3649, 0.1951, 0.3578], ["Se", "4e", 0.0084, 0.0488, 0.7524], ["Se", "4e", -0.0024, 0.6809, 0.2584], ["Se", "4e", 0.4929, 0.1918, 0.7288], ["Se", "4e", 0.4856, 0.0778, 0.2434]], "relaxed_in": "r²SCAN+rVV10", "starting_structure": "a calculated one from the Materials Cloud three-dimensional crystals database, as copied in the data set Massive Atomic Diversity"}, "values": {"host_band_gap_eV": 3.24, "stable_charges": [2, 0, -1, -2], "further_charges_may_be_stable": true, "transition_levels": [{"charges": "+2/0", "above_valence_band_eV": 0.56, "below_conduction_band_eV": 2.68}, {"charges": "0/-1", "above_valence_band_eV": 2.01, "below_conduction_band_eV": 1.23}, {"charges": "-1/-2", "above_valence_band_eV": 2.41, "below_conduction_band_eV": 0.83}], "formation_energy_with_fermi_level_at_valence_band_top_eV": {"+2": 0.37, "+1": 0.96, "0": 1.5, "-1": 3.51, "-2": 5.93}, "formation_energy_with_fermi_level_in_mid_gap_eV": 1.5, "growth_for_these_energies": {"favours_the_defect": "most", "chemical_potentials_from_elements_at_0_K_eV": {"Se": 0.0, "Si": -1.5}, "in_equilibrium_with": ["elemental Se"]}, "opposite_growth": {"chemical_potentials_from_elements_at_0_K_eV": {"Se": -0.75, "Si": 0.0}, "in_equilibrium_with": ["elemental Si"], "adds_to_formation_energy_eV": 2.25}, "unpaired_electrons": {"+2": 0, "0": 0, "-1": 1, "-2": 0}, "capture_of_a_carrier": {"charge_before": -1, "captures": "hole", "zero_phonon_line_eV": 2.01, "relaxation_energy_eV": 0.76, "mean_phonon_energy_meV": 17, "huang_rhys_factor": 44.9, "classical_barrier_to_nonradiative_capture_eV": 0.52, "emission_peak_if_radiative_eV": 1.25, "emission_width_at_300_K_eV": 0.47}}, "ground_state": {"method": "r²SCAN+rVV10", "program": "our DFT code", "energy_above_hull_meV_per_atom": 0, "magnetic_order": "none"}, "notes_on_the_results": {"notes": ["Aligned by the mean electrostatic potential, HSE06's valence-band top lies 0.34 eV below r²SCAN+rVV10's, and its conduction-band bottom 0.26 eV above r²SCAN+rVV10's, whose gap is 2.64 eV with the supercell's settings. Unless it is said below, a deep level stays put while those edges move, so its depth changes by that edge's shift.", "The level (+2/0) takes more than one electron at once, but there the charge +1 lies 0.02 eV higher, so near that a negative U isn't shown.", "At a charge of +2, it has 3 Se at 2.37 to 2.77 Å, where Si had 4 Se at 2.29 Å (of which 1 Se is now 3.14 Å away), and lies 0.8 Å off the site, and one Se atom has moved 1.3 Å away from the defect's site. At a charge of 0, it has 4 Se at 2.49 to 2.59 Å, where Si had 4 Se at 2.29 Å. At a charge of −1, with one unpaired electron and 87% of the atoms' spin on two Se, it has 3 Se at 2.40 to 2.66 Å, where Si had 4 Se at 2.29 Å (of which 1 Se is now 2.99 Å away), and lies 0.9 Å off the site, and 2 Se atoms have moved 0.6 to 0.7 Å away from the defect's site. At a charge of −2, it has 3 Se at 2.41 to 2.79 Å, where Si had 4 Se at 2.29 Å (of which 1 Se is now 3.63 Å away), and lies 1.2 Å off the site, and 4 Se atoms have moved 0.6 to 0.7 Å off their sites.", "At a charge of −1 the defect can capture a hole from the valence-band top, which frees 2.01 eV. The atoms then move, by 11.4 amu^½ Å in mass-weighted distance, and give 0.76 eV to phonons, so the emission peaks at 1.25 eV. Of that relaxation, 0.04 eV is the correction for the cell's size, mostly for the ions' polarisation beyond it. The motion and its forces are only those within the cell. By the forces that set off that motion, the phonons' mean energy is 17 meV, and so the Huang–Rhys factor is 45. That makes the band 0.27 eV wide at half its height in the cold, and 0.47 eV at 300 K. The two states' parabolas cross 0.52 eV up, which is the classical barrier to capture without light. Any error in HSE06's gap passes into these energies. Stiff modes rule the phonons' mean energy, so the Huang–Rhys factor is a lower bound. In our tests in GaN, this method's emission peaks were 0.15 to 0.9 eV too low.", "With the Fermi level less than 0.28 eV below the conduction-band bottom its energy is below zero, so it would form until it had pushed the Fermi level back.", "Only the nearest neighbours are listed, so longer bonds may be left out. HSE06 often makes so wide a gap too narrow, by a few tenths of an eV or, in the widest, by over 2 eV, so levels may lie further from one edge or both than is given, and one just inside the true gap may be missed. The edges' error also passes into the formation energies of charged states, and of those with a shallow or localised carrier."]}, "run_times": {"this_property": ["Our DFT code, r²SCAN single point, 2 runs (24 atoms): 21 s (16 k-points) and 58 s (64 k-points) on 4 vCPUs (Intel Xeon 6975P-C).", "Our DFT code, r²SCAN single point with band energies, 4 runs (24 atoms): from 17 s (30 k-points, bands at 4 k-points) to 80 s (16 k-points, bands at 30 k-points) on 4 vCPUs, summing to 3.1 min.", "Our DFT code, HSE06 single point with band energies (24 atoms, 16 k-points, bands at 2 k-points): 3.0 min on 32 vCPUs (AMD EPYC).", "Our DFT code, r²SCAN DFPT Γ-point phonons, permittivity and Born charges with their ground state (24 atoms, 30 k-points, further k-points of its own for the field's response): 8 s on one H100 GPU.", "pydefect, finite-size charge corrections, 17 runs: 2 to 3 s each on 4 vCPUs (AMD EPYC), summing to 41 s.", "Its runs, timed or not, include those on the perfect crystal, and any on an element, but not those behind its hull of competing phases."]}}